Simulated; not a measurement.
{"formula": "TiV4Mo5", "space_group": "P4/mmm", "property": "electric field gradients and quadrupole couplings", "method": {"name": "r²SCAN", "program": "dft", "known_error": "In our tests on 74 crystals, 83 quadrupole couplings of various elements lay typically 10% from the measured ones, and within 25% four times in five, though small ones can be far off."}, "notes": ["The gradients are for atoms at rest. Vzz is the tensor's principal value of largest size. A coupling is the size of eQVzz/h, for the isotope's tabulated quadrupole moment Q (Stone, IAEA, INDC(NDS)-0833, 2021). A site's number counts its element's sites in the structure's order."], "caution": "Some of these results are doubtful; see the notes after them.", "values": {"sites": {"Ti": {"Vzz_1e21_V_per_m2": 0.29, "asymmetry": 0.0, "isotope": "49Ti", "quadrupole_coupling_size_MHz": 1.72, "highest_NQR_line_MHz": 0.368}, "V1": {"Vzz_1e21_V_per_m2": -0.11, "asymmetry": 0.0, "Vzz_axis": "along c", "isotope": "51V", "quadrupole_coupling_size_MHz": 0.133, "highest_NQR_line_MHz": 0.028}, "V2": {"Vzz_1e21_V_per_m2": -0.12, "asymmetry": 0.0, "Vzz_axis": "along c", "isotope": "51V", "quadrupole_coupling_size_MHz": 0.154, "highest_NQR_line_MHz": 0.033}, "Mo1": {"Vzz_1e21_V_per_m2": 0.06, "asymmetry": 0.0, "isotope": "95Mo", "quadrupole_coupling_size_MHz": 0.03, "highest_NQR_line_MHz": 0.009}, "Mo2": {"Vzz_1e21_V_per_m2": 0.79, "asymmetry": 0.0, "isotope": "95Mo", "quadrupole_coupling_size_MHz": 0.42, "highest_NQR_line_MHz": 0.126}, "Mo3": {"Vzz_1e21_V_per_m2": -0.41, "asymmetry": 0.0, "isotope": "95Mo", "quadrupole_coupling_size_MHz": 0.22, "highest_NQR_line_MHz": 0.066}}}, "structure": {"cell": {"a": 3.067, "c": 15.466}, "sites": [["Ti", "1a", 0, 0, 0], ["V", "2g", 0, 0, 0.2033], ["V", "2g", 0, 0, 0.4015], ["Mo", "1d", 0.5, 0.5, 0.5], ["Mo", "2h", 0.5, 0.5, 0.1069], ["Mo", "2h", 0.5, 0.5, 0.303]], "relaxed_in": "r²SCAN", "starting_structure": "a calculated one from the Alexandria database"}, "ground_state": {"method": "r²SCAN", "program": "dft", "energy_above_hull_meV_per_atom": 28, "magnetic_order": "none"}, "notes_on_the_results": {"notes": ["At V1, a coarser mesh of k-points changes the gradient by 14%.", "By Löwdin's projections, V1's d orbitals hold 3.92 electrons, and dxy + dx²−y² − (dxz + dyz)/2 − dz² is −0.01, with z along the axis of Vzz; V2's d orbitals hold 3.92 electrons, and dxy + dx²−y² − (dxz + dyz)/2 − dz² is 0.00, with z along the axis of Vzz. These counts move charge from anions to cations, so they compare only between sites with like neighbours, and to about 0.03 electron. A positive imbalance makes Vzz more positive, but uneven p orbitals, which aren't counted, often outweigh it.", "At Ti, Mo1, Mo2 and Mo3, a coarser mesh of k-points may change the gradient by up to a quarter, or by 0.04 × 10²¹ V/m² where it is small."]}, "run_times": {"this_property": ["r²SCAN single point with electric field gradients (10 atoms, 2,888 k-points): 24 s on 16 vCPUs (AMD EPYC).", "r²SCAN single point with electric field gradients (10 atoms, 1,350 k-points): 38 s on 4 vCPUs (AMD EPYC).", "r²SCAN single point (10 atoms, 576 k-points): 24 s on 4 vCPUs (AMD EPYC).", "Together these used 11 vCPU-minutes."]}}